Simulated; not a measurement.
{"series": "A molecule breaks one of a surface atom's bonds (the etchant: HCl; the proton's relay: none; the surface: Si(100)-(2×1), with one Cl on each dimer atom; the site: 1; the bond: to *Si (a back bond); the atom's end groups: Cl; the atom's bonds to the solid: 3)", "what_changes": "the reacting element", "about": "These values are gathered from the members' own records, and the series may have further members that aren't given here. A pair of members is compared in the methods that have both. The methods disagree on it if two put it in opposite orders, each by more than any stated margin, and it's otherwise too close to tell if one is within that margin. Signs are counted likewise. A percentage is null where the mean size is within the margin. Agreement between methods doesn't show that they're right.", "quantities": [{"quantity": "the barrier from the lowest earlier minimum on the surface to the saddle, in eV", "methods_and_checks": [{"for": ["Ge"], "about": "Plane-wave PAW DFT on slabs in the DFT code, with no zero-point terms. A learned potential proposed the structures, r²SCAN+rVV10 converged them, and any other method is a single point on those. Where 17 saddles from the same search were set against experiments, mostly for small molecules on silicon and metals, r²SCAN+rVV10's energy from the gas was off by 0.38 eV on average (70% of their mean size), and too low in 16. Against seven measured activation energies of eliminations from silanes, halodisilanes and germanes in the gas, r²SCAN+rVV10 with zero-point terms was off by 0.18 eV on average (8%), and missed our mark on the changes between like reactions (0.28 eV off, or about 100% of their mean size). On those molecules ωB97M-V (7%) and CCSD(T) (5%) met our marks. The highest step of one atom's removal didn't predict the measured activation energies of eight whole etches of Si and SiO₂, and missed our mark. Three of those, all by halogens or their atoms, had a stage for which no path to a stable product was found, and the other five were off by 0.8 eV on average (about 80%). RPBE has no dispersion term, so can put a state that dispersion binds, as it does a large adsorbed molecule, far too high. The methods' agreement is therefore also counted without it."}, {"for": ["Si"], "about": "Plane-wave PAW DFT on slabs in the DFT code, with no zero-point terms. A learned potential proposed the structures, r²SCAN+rVV10 converged them, and any other method is a single point on those. Where 17 saddles from the same search were set against experiments, mostly for small molecules on silicon and metals, r²SCAN+rVV10's energy from the gas was off by 0.38 eV on average (70% of their mean size), and too low in 16. Against seven measured activation energies of eliminations from silanes, halodisilanes and germanes in the gas, r²SCAN+rVV10 with zero-point terms was off by 0.18 eV on average (8%), and missed our mark on the changes between like reactions (0.28 eV off, or about 100% of their mean size). On those molecules ωB97M-V (7%) and CCSD(T) (5%) met our marks. The highest step of one atom's removal didn't predict the measured activation energies of eight whole etches of Si and SiO₂, and missed our mark. Three of those, all by halogens or their atoms, had a stage for which no path to a stable product was found, and the other five were off by 0.8 eV on average (about 80%). RPBE has no dispersion term, so can put a state that dispersion binds, as it does a large adsorbed molecule, far too high. The methods' agreement is therefore also counted without it. A value “on a cluster” is a hybrid's on the slab, corrected to the named method on a cluster that is cut from it, and so isn't independent of that hybrid's."}], "members": [{"member": "Ge", "note": "Its own record lists a doubt.", "r²SCAN+rVV10": 1.71, "HSE06-D3(BJ)": 1.77, "rev-vdW-DF2": 1.58, "RPBE": 2.24, "ωB97M-V": 1.9}, {"member": "Si", "r²SCAN+rVV10": 1.65, "CCSD(T) on a cluster": 1.9, "HSE06-D3(BJ)": 1.71, "rev-vdW-DF2": 1.53, "RPBE": 2.2, "ωB97M-V": 1.81}], "agreement": {"margin": 0.03, "all methods but RPBE and CCSD(T) on a cluster": {"on_each_member's_sign": {"agree": 2, "disagree": 0}, "on_each_pair's_order": {"agree": 1, "disagree": 0}}, "all methods": {"on_each_member's_sign": {"agree": 2, "disagree": 0}, "on_each_pair's_order": {"agree": 1, "disagree": 0}}, "HSE06-D3(BJ) against r²SCAN+rVV10": {"on_each_member's_sign": {"agree": 2, "disagree": 0}, "on_each_pair's_order": {"agree": 1, "disagree": 0}, "mean_difference": 0.06, "mean_absolute_difference_as_percent_of_the_mean_size": 3.6, "mean_absolute_difference_in_changes_between_members_as_percent_of_their_mean_size": 0.0}, "rev-vdW-DF2 against r²SCAN+rVV10": {"on_each_member's_sign": {"agree": 2, "disagree": 0}, "on_each_pair's_order": {"agree": 1, "disagree": 0}, "mean_difference": -0.125, "mean_absolute_difference_as_percent_of_the_mean_size": 7.4, "mean_absolute_difference_in_changes_between_members_as_percent_of_their_mean_size": 16.7}, "ωB97M-V against r²SCAN+rVV10": {"on_each_member's_sign": {"agree": 2, "disagree": 0}, "on_each_pair's_order": {"agree": 1, "disagree": 0}, "mean_difference": 0.175, "mean_absolute_difference_as_percent_of_the_mean_size": 10.4, "mean_absolute_difference_in_changes_between_members_as_percent_of_their_mean_size": 50.0}, "RPBE against r²SCAN+rVV10": {"on_each_member's_sign": {"agree": 2, "disagree": 0}, "on_each_pair's_order": {"agree": 1, "disagree": 0}, "mean_difference": 0.54, "mean_absolute_difference_as_percent_of_the_mean_size": 32.1, "mean_absolute_difference_in_changes_between_members_as_percent_of_their_mean_size": 33.3}}}, {"quantity": "the largest rise on the whole way from the reactants to the products, any desorption included, in eV", "methods_and_checks": [{"for": ["Ge"], "about": "Plane-wave PAW DFT on slabs in the DFT code, with no zero-point terms. A learned potential proposed the structures, r²SCAN+rVV10 converged them, and any other method is a single point on those. Where 17 saddles from the same search were set against experiments, mostly for small molecules on silicon and metals, r²SCAN+rVV10's energy from the gas was off by 0.38 eV on average (70% of their mean size), and too low in 16. Against seven measured activation energies of eliminations from silanes, halodisilanes and germanes in the gas, r²SCAN+rVV10 with zero-point terms was off by 0.18 eV on average (8%), and missed our mark on the changes between like reactions (0.28 eV off, or about 100% of their mean size). On those molecules ωB97M-V (7%) and CCSD(T) (5%) met our marks. The highest step of one atom's removal didn't predict the measured activation energies of eight whole etches of Si and SiO₂, and missed our mark. Three of those, all by halogens or their atoms, had a stage for which no path to a stable product was found, and the other five were off by 0.8 eV on average (about 80%). RPBE has no dispersion term, so can put a state that dispersion binds, as it does a large adsorbed molecule, far too high. The methods' agreement is therefore also counted without it."}, {"for": ["Si"], "about": "Plane-wave PAW DFT on slabs in the DFT code, with no zero-point terms. A learned potential proposed the structures, r²SCAN+rVV10 converged them, and any other method is a single point on those. Where 17 saddles from the same search were set against experiments, mostly for small molecules on silicon and metals, r²SCAN+rVV10's energy from the gas was off by 0.38 eV on average (70% of their mean size), and too low in 16. Against seven measured activation energies of eliminations from silanes, halodisilanes and germanes in the gas, r²SCAN+rVV10 with zero-point terms was off by 0.18 eV on average (8%), and missed our mark on the changes between like reactions (0.28 eV off, or about 100% of their mean size). On those molecules ωB97M-V (7%) and CCSD(T) (5%) met our marks. The highest step of one atom's removal didn't predict the measured activation energies of eight whole etches of Si and SiO₂, and missed our mark. Three of those, all by halogens or their atoms, had a stage for which no path to a stable product was found, and the other five were off by 0.8 eV on average (about 80%). RPBE has no dispersion term, so can put a state that dispersion binds, as it does a large adsorbed molecule, far too high. The methods' agreement is therefore also counted without it. A value “on a cluster” is a hybrid's on the slab, corrected to the named method on a cluster that is cut from it, and so isn't independent of that hybrid's."}], "members": [{"member": "Ge", "note": "Its own record lists a doubt.", "r²SCAN+rVV10": 1.71, "HSE06-D3(BJ)": 1.77, "rev-vdW-DF2": 1.58, "RPBE": 2.29, "ωB97M-V": 1.9}, {"member": "Si", "r²SCAN+rVV10": 1.65, "CCSD(T) on a cluster": 1.9, "HSE06-D3(BJ)": 1.71, "rev-vdW-DF2": 1.53, "RPBE": 2.28, "ωB97M-V": 1.81}], "agreement": {"margin": 0.03, "all methods but RPBE and CCSD(T) on a cluster": {"on_each_member's_sign": {"agree": 2, "disagree": 0}, "on_each_pair's_order": {"agree": 1, "disagree": 0}}, "all methods": {"on_each_member's_sign": {"agree": 2, "disagree": 0}, "on_each_pair's_order": {"agree": 0, "disagree": 0, "too_close_to_tell": 1}}, "HSE06-D3(BJ) against r²SCAN+rVV10": {"on_each_member's_sign": {"agree": 2, "disagree": 0}, "on_each_pair's_order": {"agree": 1, "disagree": 0}, "mean_difference": 0.06, "mean_absolute_difference_as_percent_of_the_mean_size": 3.6, "mean_absolute_difference_in_changes_between_members_as_percent_of_their_mean_size": 0.0}, "rev-vdW-DF2 against r²SCAN+rVV10": {"on_each_member's_sign": {"agree": 2, "disagree": 0}, "on_each_pair's_order": {"agree": 1, "disagree": 0}, "mean_difference": -0.125, "mean_absolute_difference_as_percent_of_the_mean_size": 7.4, "mean_absolute_difference_in_changes_between_members_as_percent_of_their_mean_size": 16.7}, "ωB97M-V against r²SCAN+rVV10": {"on_each_member's_sign": {"agree": 2, "disagree": 0}, "on_each_pair's_order": {"agree": 1, "disagree": 0}, "mean_difference": 0.175, "mean_absolute_difference_as_percent_of_the_mean_size": 10.4, "mean_absolute_difference_in_changes_between_members_as_percent_of_their_mean_size": 50.0}, "RPBE against r²SCAN+rVV10": {"on_each_member's_sign": {"agree": 2, "disagree": 0}, "on_each_pair's_order": {"agree": 0, "disagree": 0, "too_close_to_tell": 1}, "mean_difference": 0.605, "mean_absolute_difference_as_percent_of_the_mean_size": 36.0, "mean_absolute_difference_in_changes_between_members_as_percent_of_their_mean_size": 83.3}}}, {"quantity": "the saddle's energy from the gas, in eV", "methods_and_checks": [{"for": ["Ge"], "about": "Plane-wave PAW DFT on slabs in the DFT code, with no zero-point terms. A learned potential proposed the structures, r²SCAN+rVV10 converged them, and any other method is a single point on those. Where 17 saddles from the same search were set against experiments, mostly for small molecules on silicon and metals, r²SCAN+rVV10's energy from the gas was off by 0.38 eV on average (70% of their mean size), and too low in 16. Against seven measured activation energies of eliminations from silanes, halodisilanes and germanes in the gas, r²SCAN+rVV10 with zero-point terms was off by 0.18 eV on average (8%), and missed our mark on the changes between like reactions (0.28 eV off, or about 100% of their mean size). On those molecules ωB97M-V (7%) and CCSD(T) (5%) met our marks. The highest step of one atom's removal didn't predict the measured activation energies of eight whole etches of Si and SiO₂, and missed our mark. Three of those, all by halogens or their atoms, had a stage for which no path to a stable product was found, and the other five were off by 0.8 eV on average (about 80%). RPBE has no dispersion term, so can put a state that dispersion binds, as it does a large adsorbed molecule, far too high. The methods' agreement is therefore also counted without it."}, {"for": ["Si"], "about": "Plane-wave PAW DFT on slabs in the DFT code, with no zero-point terms. A learned potential proposed the structures, r²SCAN+rVV10 converged them, and any other method is a single point on those. Where 17 saddles from the same search were set against experiments, mostly for small molecules on silicon and metals, r²SCAN+rVV10's energy from the gas was off by 0.38 eV on average (70% of their mean size), and too low in 16. Against seven measured activation energies of eliminations from silanes, halodisilanes and germanes in the gas, r²SCAN+rVV10 with zero-point terms was off by 0.18 eV on average (8%), and missed our mark on the changes between like reactions (0.28 eV off, or about 100% of their mean size). On those molecules ωB97M-V (7%) and CCSD(T) (5%) met our marks. The highest step of one atom's removal didn't predict the measured activation energies of eight whole etches of Si and SiO₂, and missed our mark. Three of those, all by halogens or their atoms, had a stage for which no path to a stable product was found, and the other five were off by 0.8 eV on average (about 80%). RPBE has no dispersion term, so can put a state that dispersion binds, as it does a large adsorbed molecule, far too high. The methods' agreement is therefore also counted without it. A value “on a cluster” is a hybrid's on the slab, corrected to the named method on a cluster that is cut from it, and so isn't independent of that hybrid's."}], "members": [{"member": "Ge", "note": "Its own record lists a doubt.", "r²SCAN+rVV10": 1.53, "HSE06-D3(BJ)": 1.59, "rev-vdW-DF2": 1.42, "RPBE": 2.29, "ωB97M-V": 1.73}, {"member": "Si", "r²SCAN+rVV10": 1.49, "CCSD(T) on a cluster": 1.74, "HSE06-D3(BJ)": 1.54, "rev-vdW-DF2": 1.39, "RPBE": 2.28, "ωB97M-V": 1.66}], "agreement": {"margin": 0.03, "all methods but RPBE and CCSD(T) on a cluster": {"on_each_member's_sign": {"agree": 2, "disagree": 0}, "on_each_pair's_order": {"agree": 0, "disagree": 0, "too_close_to_tell": 1}}, "all methods": {"on_each_member's_sign": {"agree": 2, "disagree": 0}, "on_each_pair's_order": {"agree": 0, "disagree": 0, "too_close_to_tell": 1}}, "HSE06-D3(BJ) against r²SCAN+rVV10": {"on_each_member's_sign": {"agree": 2, "disagree": 0}, "on_each_pair's_order": {"agree": 1, "disagree": 0}, "mean_difference": 0.055, "mean_absolute_difference_as_percent_of_the_mean_size": 3.6, "mean_absolute_difference_in_changes_between_members_as_percent_of_their_mean_size": 25.0}, "rev-vdW-DF2 against r²SCAN+rVV10": {"on_each_member's_sign": {"agree": 2, "disagree": 0}, "on_each_pair's_order": {"agree": 0, "disagree": 0, "too_close_to_tell": 1}, "mean_difference": -0.105, "mean_absolute_difference_as_percent_of_the_mean_size": 7.0, "mean_absolute_difference_in_changes_between_members_as_percent_of_their_mean_size": 25.0}, "ωB97M-V against r²SCAN+rVV10": {"on_each_member's_sign": {"agree": 2, "disagree": 0}, "on_each_pair's_order": {"agree": 1, "disagree": 0}, "mean_difference": 0.185, "mean_absolute_difference_as_percent_of_the_mean_size": 12.3, "mean_absolute_difference_in_changes_between_members_as_percent_of_their_mean_size": 75.0}, "RPBE against r²SCAN+rVV10": {"on_each_member's_sign": {"agree": 2, "disagree": 0}, "on_each_pair's_order": {"agree": 0, "disagree": 0, "too_close_to_tell": 1}, "mean_difference": 0.775, "mean_absolute_difference_as_percent_of_the_mean_size": 51.3, "mean_absolute_difference_in_changes_between_members_as_percent_of_their_mean_size": 75.0}}}, {"quantity": "the adsorption energy, in eV", "methods_and_checks": [{"for": ["Ge"], "about": "Plane-wave PAW DFT on slabs in the DFT code, with no zero-point terms. A learned potential proposed the structures, r²SCAN+rVV10 converged them, and any other method is a single point on those. Where 17 saddles from the same search were set against experiments, mostly for small molecules on silicon and metals, r²SCAN+rVV10's energy from the gas was off by 0.38 eV on average (70% of their mean size), and too low in 16. Against seven measured activation energies of eliminations from silanes, halodisilanes and germanes in the gas, r²SCAN+rVV10 with zero-point terms was off by 0.18 eV on average (8%), and missed our mark on the changes between like reactions (0.28 eV off, or about 100% of their mean size). On those molecules ωB97M-V (7%) and CCSD(T) (5%) met our marks. The highest step of one atom's removal didn't predict the measured activation energies of eight whole etches of Si and SiO₂, and missed our mark. Three of those, all by halogens or their atoms, had a stage for which no path to a stable product was found, and the other five were off by 0.8 eV on average (about 80%). RPBE has no dispersion term, so can put a state that dispersion binds, as it does a large adsorbed molecule, far too high. The methods' agreement is therefore also counted without it."}, {"for": ["Si"], "about": "Plane-wave PAW DFT on slabs in the DFT code, with no zero-point terms. A learned potential proposed the structures, r²SCAN+rVV10 converged them, and any other method is a single point on those. Where 17 saddles from the same search were set against experiments, mostly for small molecules on silicon and metals, r²SCAN+rVV10's energy from the gas was off by 0.38 eV on average (70% of their mean size), and too low in 16. Against seven measured activation energies of eliminations from silanes, halodisilanes and germanes in the gas, r²SCAN+rVV10 with zero-point terms was off by 0.18 eV on average (8%), and missed our mark on the changes between like reactions (0.28 eV off, or about 100% of their mean size). On those molecules ωB97M-V (7%) and CCSD(T) (5%) met our marks. The highest step of one atom's removal didn't predict the measured activation energies of eight whole etches of Si and SiO₂, and missed our mark. Three of those, all by halogens or their atoms, had a stage for which no path to a stable product was found, and the other five were off by 0.8 eV on average (about 80%). RPBE has no dispersion term, so can put a state that dispersion binds, as it does a large adsorbed molecule, far too high. The methods' agreement is therefore also counted without it. A value “on a cluster” is a hybrid's on the slab, corrected to the named method on a cluster that is cut from it, and so isn't independent of that hybrid's."}], "members": [{"member": "Ge", "note": "Its own record lists a doubt.", "r²SCAN+rVV10": -0.18, "HSE06-D3(BJ)": -0.18, "rev-vdW-DF2": -0.16, "RPBE": 0.05, "ωB97M-V": -0.17}, {"member": "Si", "r²SCAN+rVV10": -0.16, "CCSD(T) on a cluster": -0.15, "HSE06-D3(BJ)": -0.16, "rev-vdW-DF2": -0.14, "RPBE": 0.07, "ωB97M-V": -0.16}], "agreement": {"margin": 0.03, "all methods but RPBE and CCSD(T) on a cluster": {"on_each_member's_sign": {"agree": 2, "disagree": 0}, "on_each_pair's_order": {"agree": 0, "disagree": 0, "too_close_to_tell": 1}}, "all methods": {"on_each_member's_sign": {"agree": 0, "disagree": 2}, "on_each_pair's_order": {"agree": 0, "disagree": 0, "too_close_to_tell": 1}}, "HSE06-D3(BJ) against r²SCAN+rVV10": {"on_each_member's_sign": {"agree": 2, "disagree": 0}, "on_each_pair's_order": {"agree": 0, "disagree": 0, "too_close_to_tell": 1}, "mean_difference": 0.0, "mean_absolute_difference_as_percent_of_the_mean_size": 0.0, "mean_absolute_difference_in_changes_between_members_as_percent_of_their_mean_size": null}, "rev-vdW-DF2 against r²SCAN+rVV10": {"on_each_member's_sign": {"agree": 2, "disagree": 0}, "on_each_pair's_order": {"agree": 0, "disagree": 0, "too_close_to_tell": 1}, "mean_difference": 0.02, "mean_absolute_difference_as_percent_of_the_mean_size": 11.8, "mean_absolute_difference_in_changes_between_members_as_percent_of_their_mean_size": null}, "ωB97M-V against r²SCAN+rVV10": {"on_each_member's_sign": {"agree": 2, "disagree": 0}, "on_each_pair's_order": {"agree": 0, "disagree": 0, "too_close_to_tell": 1}, "mean_difference": 0.005, "mean_absolute_difference_as_percent_of_the_mean_size": 2.9, "mean_absolute_difference_in_changes_between_members_as_percent_of_their_mean_size": null}, "RPBE against r²SCAN+rVV10": {"on_each_member's_sign": {"agree": 0, "disagree": 2}, "on_each_pair's_order": {"agree": 0, "disagree": 0, "too_close_to_tell": 1}, "mean_difference": 0.23, "mean_absolute_difference_as_percent_of_the_mean_size": 135.3, "mean_absolute_difference_in_changes_between_members_as_percent_of_their_mean_size": null}}}, {"quantity": "the reaction energy, in eV", "methods_and_checks": [{"for": ["Ge"], "about": "Plane-wave PAW DFT on slabs in the DFT code, with no zero-point terms. A learned potential proposed the structures, r²SCAN+rVV10 converged them, and any other method is a single point on those. Where 17 saddles from the same search were set against experiments, mostly for small molecules on silicon and metals, r²SCAN+rVV10's energy from the gas was off by 0.38 eV on average (70% of their mean size), and too low in 16. Against seven measured activation energies of eliminations from silanes, halodisilanes and germanes in the gas, r²SCAN+rVV10 with zero-point terms was off by 0.18 eV on average (8%), and missed our mark on the changes between like reactions (0.28 eV off, or about 100% of their mean size). On those molecules ωB97M-V (7%) and CCSD(T) (5%) met our marks. The highest step of one atom's removal didn't predict the measured activation energies of eight whole etches of Si and SiO₂, and missed our mark. Three of those, all by halogens or their atoms, had a stage for which no path to a stable product was found, and the other five were off by 0.8 eV on average (about 80%). RPBE has no dispersion term, so can put a state that dispersion binds, as it does a large adsorbed molecule, far too high. The methods' agreement is therefore also counted without it."}, {"for": ["Si"], "about": "Plane-wave PAW DFT on slabs in the DFT code, with no zero-point terms. A learned potential proposed the structures, r²SCAN+rVV10 converged them, and any other method is a single point on those. Where 17 saddles from the same search were set against experiments, mostly for small molecules on silicon and metals, r²SCAN+rVV10's energy from the gas was off by 0.38 eV on average (70% of their mean size), and too low in 16. Against seven measured activation energies of eliminations from silanes, halodisilanes and germanes in the gas, r²SCAN+rVV10 with zero-point terms was off by 0.18 eV on average (8%), and missed our mark on the changes between like reactions (0.28 eV off, or about 100% of their mean size). On those molecules ωB97M-V (7%) and CCSD(T) (5%) met our marks. The highest step of one atom's removal didn't predict the measured activation energies of eight whole etches of Si and SiO₂, and missed our mark. Three of those, all by halogens or their atoms, had a stage for which no path to a stable product was found, and the other five were off by 0.8 eV on average (about 80%). RPBE has no dispersion term, so can put a state that dispersion binds, as it does a large adsorbed molecule, far too high. The methods' agreement is therefore also counted without it. A value “on a cluster” is a hybrid's on the slab, corrected to the named method on a cluster that is cut from it, and so isn't independent of that hybrid's."}], "members": [{"member": "Ge", "note": "Its own record lists a doubt.", "r²SCAN+rVV10": 0.42, "HSE06-D3(BJ)": 0.51, "rev-vdW-DF2": 0.43, "RPBE": 1.21, "ωB97M-V": 0.37}, {"member": "Si", "r²SCAN+rVV10": 0.13, "CCSD(T) on a cluster": 0.15, "HSE06-D3(BJ)": 0.21, "rev-vdW-DF2": 0.17, "RPBE": 0.96, "ωB97M-V": 0.03}], "agreement": {"margin": 0.03, "all methods but RPBE and CCSD(T) on a cluster": {"on_each_member's_sign": {"agree": 1, "disagree": 0, "too_close_to_tell": 1}, "on_each_pair's_order": {"agree": 1, "disagree": 0}}, "all methods": {"on_each_member's_sign": {"agree": 1, "disagree": 0, "too_close_to_tell": 1}, "on_each_pair's_order": {"agree": 1, "disagree": 0}}, "HSE06-D3(BJ) against r²SCAN+rVV10": {"on_each_member's_sign": {"agree": 2, "disagree": 0}, "on_each_pair's_order": {"agree": 1, "disagree": 0}, "mean_difference": 0.085, "mean_absolute_difference_as_percent_of_the_mean_size": 30.9, "mean_absolute_difference_in_changes_between_members_as_percent_of_their_mean_size": 3.4}, "rev-vdW-DF2 against r²SCAN+rVV10": {"on_each_member's_sign": {"agree": 2, "disagree": 0}, "on_each_pair's_order": {"agree": 1, "disagree": 0}, "mean_difference": 0.025, "mean_absolute_difference_as_percent_of_the_mean_size": 9.1, "mean_absolute_difference_in_changes_between_members_as_percent_of_their_mean_size": 10.3}, "ωB97M-V against r²SCAN+rVV10": {"on_each_member's_sign": {"agree": 1, "disagree": 0, "too_close_to_tell": 1}, "on_each_pair's_order": {"agree": 1, "disagree": 0}, "mean_difference": -0.075, "mean_absolute_difference_as_percent_of_the_mean_size": 27.3, "mean_absolute_difference_in_changes_between_members_as_percent_of_their_mean_size": 17.2}, "RPBE against r²SCAN+rVV10": {"on_each_member's_sign": {"agree": 2, "disagree": 0}, "on_each_pair's_order": {"agree": 1, "disagree": 0}, "mean_difference": 0.81, "mean_absolute_difference_as_percent_of_the_mean_size": 294.5, "mean_absolute_difference_in_changes_between_members_as_percent_of_their_mean_size": 13.8}}}]}